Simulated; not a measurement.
{"formula": "K2Fe2O(C2O4)2Cl2·4H2O", "space_group": "Fdd2", "property": "relaxed structure and formation energy", "method": {"name": "r²SCAN+U+rVV10 (U = 2.5 eV on Fe)", "program": "dft", "known_error": "On molecular and organic crystals with hydrogen in our tests, none with a Hubbard U, it put 14 formation energies 0.1 eV per atom below their measured enthalpies, and made volumes 5% too small, on average. Its competing phases and elements may have used any of our builds. Put on one zero, their energies agreed within 0.13 meV per atom in nine of ten, but about one magnetic run in fifty ended in another state."}, "notes": ["The hull is built from a list of measured and predicted phases of these elements, in the same method. Most of those were relaxed by a learned potential and then loosely by DFT, which in a few left the potential's cell as it was.", "The energies of the metals with a U, and of O₂, F₂ and Cl₂, each have a shift that is fitted to measured formation enthalpies.", "The formation energy leaves out zero-point energy, which matters with so much hydrogen.", "A label such as H1 counts that element's sites, in the structure's order.", "In our tests on oxides, the gap in r²SCAN with a U missed measured ones by 0.5 eV on average, and was about as often too wide as too narrow.", "r²SCAN+U+rVV10 can choose the wrong magnetic order, or give one to a crystal that really has none."], "structure": {"cell": {"a": 15.082, "b": 23.925, "c": 8.35}, "sites": [["K", "16b", 0.0238, 0.0788, 0], ["Fe", "16b", 0.0703, 0.4462, 0.893], ["H", "16b", 0.0233, 0.3027, 0.3624], ["H", "16b", 0.083, 0.2302, 0.1727], ["H", "16b", 0.1182, 0.491, 0.2637], ["H", "16b", 0.0812, 0.3042, 0.5124], ["C", "16b", 0.0458, 0.11, 0.6023], ["C", "16b", 0.059, 0.1383, 0.4389], ["O", "8a", 0, 0, 0.3078], ["O", "16b", 0.0102, 0.4289, 0.108], ["O", "16b", 0.0152, 0.1193, 0.3242], ["O", "16b", 0.0666, 0.3258, 0.4177], ["O", "16b", 0.0918, 0.128, 0.7155], ["O", "16b", 0.1092, 0.4883, 0.3782], ["O", "16b", 0.1131, 0.1783, 0.4334], ["Cl", "16b", 0.0721, 0.2574, 0.7545]], "relaxed_in": "r²SCAN+U+rVV10 (U = 2.5 eV on Fe)", "before_relaxation": {"source": "a measured one from the Crystallography Open Database", "space_group": "Fdd2", "cell": {"a": 15.181, "b": 23.807, "c": 8.64}, "sites": [["K", "16b", 0.0267, 0.0816, 0], ["Fe", "16b", 0.0697, 0.4458, 0.894], ["H", "16b", 0.039, 0.3018, 0.3382], ["H", "16b", 0.0827, 0.2349, 0.1512], ["H", "16b", 0.083, 0.4705, 0.4692], ["H", "16b", 0.1249, 0.3126, 0.4372], ["C", "16b", 0.0457, 0.1098, 0.6009], ["C", "16b", 0.0617, 0.1378, 0.4433], ["O", "8a", 0, 0, 0.3148], ["O", "16b", 0.0124, 0.4281, 0.1037], ["O", "16b", 0.0187, 0.1197, 0.331], ["O", "16b", 0.0661, 0.3241, 0.417], ["O", "16b", 0.0911, 0.1268, 0.7104], ["O", "16b", 0.1064, 0.4867, 0.3754], ["O", "16b", 0.1179, 0.1766, 0.439], ["Cl", "16b", 0.0735, 0.2561, 0.7478]]}}, "values": {"formation_energy_eV_per_atom": -1.359, "energy_above_hull_meV_per_atom": 72, "band_gap_eV": 2.8, "gap_is_direct": true, "least_direct_gap_eV": 2.8, "density_g_per_cm3": 2.31, "volume_Å3_per_atom": 12.15, "magnetic_order": "antiferromagnetic", "kind_of_order_is_decided_in_this_method": true, "net_moment_μB_per_formula_unit": 0.0, "dimensions_of_bonding": 3, "is_polar": true, "nearest_neighbours_Å": {"H–O": 0.97, "C–O": 1.25, "Fe–O": 1.81, "H–Cl": 2.22, "K–O": 2.72}, "neighbours": {"K": "8 O at 2.72 to 3.21 Å [1 more O at 3.32 Å]", "Fe": "5 O (1 at 1.81 and 4 at 2.05 to 2.19 Å) and 1 Cl at 2.37 Å [FeO₅Cl octahedron, uneven bonds, angles 78 to 103°]", "H1": "1 O at 0.97 Å, facing 1 Cl at 2.22 Å (O–H···Cl 174°)", "H2, H3 and H4": "1 O at 0.97 Å, facing 1 Cl at 2.32 to 2.46 Å (O–H···Cl 160 to 165°)", "C1 and C2": "2 O at 1.25 to 1.26 Å (126 to 127° apart) and 1 C at 1.54 Å", "O1": "2 Fe at 1.81 Å (134° apart) and 2 K at 3.21 Å", "O2": "1 C at 1.26 Å and 1 Fe at 2.05 Å (C–O–Fe 114°)", "O3, O5 and O7": "1 C at 1.25 to 1.26 Å, 1 Fe at 2.06 to 2.19 Å (C–O–Fe 113 to 116°) and 1 K at 2.84 to 2.88 Å", "O4 and O6": "2 H at 0.97 Å (104 to 106° apart) and 2 K at 2.72 to 2.79 Å (K–O–K 89 to 122°)", "Cl": "1 H at 2.22 Å (bonded to another atom) and 1 Fe at 2.37 Å"}, "shortest_distances_of_other_pairs_Å": {"Fe–Fe": 3.33, "K–C": 3.42, "K–Fe": 3.62, "K–K": 3.84}, "lowest_mixture_of_other_formulas": [{"formula": "H2O", "space_group": "R-3", "share_of_atoms": 0.387, "formation_energy_eV_per_atom": -1.085, "structure_is_from": "the Materials Project"}, {"formula": "FeCO3", "space_group": "C2/c", "share_of_atoms": 0.323, "formation_energy_eV_per_atom": -1.604, "structure_is_from": "the Materials Project"}, {"formula": "CO2", "space_group": "Pa-3", "share_of_atoms": 0.145, "formation_energy_eV_per_atom": -1.419, "structure_is_from": "the Materials Project"}, {"formula": "KCl", "space_group": "Fm-3m", "share_of_atoms": 0.129, "formation_energy_eV_per_atom": -2.232, "structure_is_from": "the Materials Project"}, {"formula": "C", "share_of_atoms": 0.016}], "energy_above_that_mixture_meV_per_atom": 72}, "measured": ["The calculation began from the structure of COD 4304828 (Armentano et al., Inorganic Chemistry, 2008, doi:10.1021/ic702403h).", "Measured: volume 12.59 Å³/atom (100 K, diffraction)."], "notes_on_the_results": {"notes": ["DFT reaches this structure both by itself and after a learned potential has taken the relaxation's first steps. No distortion of lower symmetry was looked for, except any that an order of spins or orbitals brings, so the crystal may be unstable against one.", "Through its 5 O and 1 Cl, Fe shares a corner with 1 Fe (Fe–O–Fe 134°). That count leaves out K and C.", "The formation energy is relative to bcc K, Fe's fitted energy, H₂ molecules, graphite, O₂'s fitted energy and Cl₂'s fitted energy.", "Occupations of the d shells' natural orbitals, out of 1 for each spin, with U = 2.5 eV on Fe: Fe, majority 1.00 × 2, 0.99 × 2, 0.98 and minority 0.27, 0.21, 0.16, 0.14, 0.06.", "The band gap is direct, at the zone-boundary point k = (1, 0, 0). The conduction bands are as low at the zone-boundary point k = (0.5, 0.5, 0.5), to within 0.01 eV. Here k is in the reciprocal axes of the conventional cell."]}, "run_times": {"relaxation_and_ground_state": ["The learned potential PET-OMat, first guess at the structure, which DFT may not use (62 atoms): 23 s on 4 vCPUs (AMD EPYC).", "r²SCAN+U+rVV10 single point, 14 runs: from 12 s (62 atoms, 12 k-points, light settings) to 1.7 min (62 atoms, 75 k-points, spin-polarised) on 16 vCPUs (AMD EPYC), summing to 7.8 min.", "r²SCAN+U+rVV10 relaxation, 4 runs (62 atoms, spin-polarised): from 59 s (12 k-points, 7 steps) to 2.9 min (24 k-points, 13 steps) on 16 vCPUs (AMD EPYC), summing to 6.0 min.", "r²SCAN+U+rVV10 search for the lowest filling of the orbitals (62 atoms, 3 k-points, spin-polarised, light settings): 2.1 min on 4 vCPUs (AMD EPYC).", "r²SCAN+U+rVV10 single point with band energies, 2 runs (62 atoms, 75 k-points, spin-polarised): 3.4 min (bands at 49 k-points) and 4.0 min (bands at 62 k-points) on 16 vCPUs (AMD EPYC).", "Together these used 5.8 vCPU-hours."]}}